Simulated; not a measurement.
{"film": "amorphous In–Ga–Zn oxide (In:Ga:Zn = 1:1:4)", "defect": "one added H", "series": "Added H atoms in amorphous In–Ga–Zn oxide (In:Ga:Zn = 1:1:4), from site to site", "method": "Plane-wave PAW DFT in our DFT code, at the one k-point (¼, ¼, ¼) and at the film's own fixed lattice. r²SCAN found the structures, with the middle of a smooth cutoff at 330 eV in the searches and then at 540 eV. HSE06, DD-PBE0 and HISS are single points at those structures, at 510 eV. DD-PBE0 has 1/ε∞ = 0.272 of exact exchange, by the film's calculated ε∞, and HISS is a double range-separated hybrid. An even number of electrons was relaxed without spin, and then tested for a lower magnetic state in r²SCAN, but in the hybrids only at saddles with a narrow gap. \"HSE06, relaxed\" is no single point, but has each structure converged again in HSE06. At each charge DFT relaxed starting structures about the site, and for a full shell that stayed there a learned potential proposed more. The lowest form at the site was taken, which needn't be the lowest in the cell. Where hops were searched, it then settled, step by step, into any lower minimum that it reaches with its electrons kept, either over less than 0.2 eV or, if that minimum is no hop away, by a way no higher than its lowest hop. Values are for the settled form unless they say otherwise. H was searched throughout one sphere, of radius 3.5 Å about an O, so its forms lie at different places. At +1 it's a hydroxyl. At −1 it was searched as H⁻ on metal, and separately as a hydroxyl beside two electrons that metals trap within 4.2 Å of the H, and a level takes the lower of those in each method unless it says otherwise. That second search mostly began by drawing two metals together as the O between them made way. It had no learned potential, hops or settling, so how fast its form arises is unknown, and charge 0 wasn't started from it. A hop moves an O or H by over 1.5 Å to another site, or changes what an H is bonded to. It keeps any trapped electrons at every minimum and saddle on its way, and in r²SCAN has a barrier back of at least 0.15 eV. Its barrier is r²SCAN's highest saddle over the start, with no zero-point energy or correction for images. Where it has several, those within 0.1 eV of that one were tested too, and some lower ones, as where its prefactor is large. Its rate adds the waiting time over any of them that lengthens the wait by a quarter or more in some method. An untested one may still be the slowest. A rate is along that one way, and counts no time in any minimum but the start. A hop's end may fall further. A single hop may be undone, so these aren't the activation energies of diffusion. Climbing-image nudged elastic bands (NEBs) ran towards the likeliest neighbouring minima. A saddle was sought at each hump, and any that converged was relaxed down both sides, until saddles, or NEBs with no hump, joined the two ends, or a few rounds had run. The lowest hops found are given, with each sort of end in turn. Rates are from harmonic transition-state theory with quantum modes and no thermal expansion, times Skodje and Truhlar's tunnelling factor for a parabolic barrier. A prefactor is one saddle's rate divided by exp(−barrier/kT), so it includes the zero-point energy, which the barrier leaves out. Every method's rate has r²SCAN's prefactor, in which any other mode within 15 cm⁻¹ of zero counts as 15. The modes are the whole cell's, at the lower cutoff. Structures and charges are r²SCAN's. In, Ga and Zn count as bonded to O within 2.65, 2.35 and 2.5 Å, and to H within 2.45, 2.2 and 2.25. A bond to O is broken or made if it passes that by 0.15 Å on both sides. Coordinates are in Å from the O, the vacant site, the H or the middle of two H.", "film's_making": "The film is modelled by 6 cubic, periodic and stoichiometric cells of 156 atoms, with no surface and no hydrogen of their own. A learned potential cooled each from a melt, at 10 K/ps from 1,900 to 700 K, at no pressure. 2 more of this film's cells were dropped for beginning to crystallise. r²SCAN relaxed the cells to zero pressure, though a cube keeps a shear stress of about 1 GPa, and aged them: it put a vacancy (neutral, and +2) or a proton at each O, or a hydride beside each metal atom, relaxed, undid that and relaxed again, and kept any form that was over 0.04 eV lower with no O–O or metal–metal bond. A wider search can still find lower ones. A sputtered or ALD film isn't made so, and its structure may differ.", "known_errors": "At 34 sites r²SCAN's search was repeated with twice the effort and another seed. Of their 50 lowest barriers, 37 stayed within 0.05 eV. The rest moved by a median of 24%, and three several-fold, mostly as the defect began in another form. At the full cutoff and with opposite finite differences, 12 hops' r²SCAN prefactors moved by 0.08 of a decade (root mean square; 20%), but the harmonic approximation itself wasn't tested. Converged again in cells eight times as large, in r²SCAN at the lower cutoff, 61 barriers moved by 0.10 eV (root mean square; 12% of their mean), and most where the defect rearranges the film widely. Nine more had saddles whose filled level lay over r²SCAN's conduction edge or within 0.3 eV of it, and at least four of those ionised. Even with their electrons kept at the defect, the nine fell by 25% on average (17% in HSE06 at those structures), and two by over 75%. At the same structures, 31 r²SCAN barriers differed in VASP by 0.05 eV (root mean square; 6%). Against the RPA at the same structures, 36 barriers of defects with H were on average 12% lower in r²SCAN, and 7 to 8% in HSE06 and DD-PBE0, while HISS's scattered by 12%. For 24 of bare vacancies, the root mean square difference was 5% in HSE06 and DD-PBE0, 10% in r²SCAN and 14% in HISS. ", "lab_check": "We found no measurement of single hops in a film, or of H⁻'s, so only H⁺'s long-range diffusion was tested. For H⁺ in crystalline In₂O₃, HSE06's diffusivity at 450 °C was 6 times the measured one, within our bar of 30 times, but its activation energy was 44% (0.21 eV) too high, which misses our bar of 25%. In amorphous InGaZnO₄, HSE06's diffusivity (a geometric mean of eight cells) was off from four measured ones by a factor of 12 (from the logarithms' root mean square), within the bar of 30, being about 12 times too low at 100 °C and 19 times too high at 400. Its activation energy was 54% (0.44 eV) over the slope through those four, which misses the bar of 25%, and the other methods' were 46 to 68% over. The search was widened after the first comparison, in which HSE06 had a factor of 14 and 61%. The four are from one study, by way of a later paper's figure, of films rich in H whose ratio we took to be 1:1:1, and don't lie on one line: deuterium's slope up to 200 °C is 0.89 eV, and H's from 300 °C is 1.29. In crystalline ZnO, where we set no bar as measured slopes disagree, HSE06's diffusivity at 300 °C was about 85 times two measured ones, which traps may lower. Models of films' anneals and transistors' drift that were built on like calculations have missed their tests against measurements.", "cell": {"atoms": "In12 Ga12 Zn48 O84", "side_Å": 12.46, "film's_density_g/cm³": 5.7}, "site": "cell 3, site 145, an O that was chosen at random, apart from its cell's others", "charges": [{"charge": "+1", "start": {"hydrogen_is": "a hydroxyl", "hydrogen": [{"nearest_O_Å": 0.987, "next_O_Å": 1.9, "between_those_O_Å": 2.87, "nearest_O's_metals": "Zn at 2.05 Å (4 O), Zn at 2.05 Å (4 O), Zn at 2.15 Å (4 O)", "Bader_charge_e": 0.61}]}, "search": "20 relaxations at neighbouring places, 30 NEBs and 28 saddles", "hops": [{"hop": "the proton moves to another O", "saddles_on_the_way": 1, "H_moves_Å": [1.15], "film's_change": {"furthest_move": "O by 1.03 Å", "move_over_0.5_Å": "3 O", "bonds_made": "1 Zn–O"}, "saddle": {"its_unstable_mode_moves_most": "H", "hydrogen": [{"nearest_O_Å": 1.2, "next_O_Å": 1.27, "between_those_O_Å": 2.39, "nearest_O's_metals": "Zn at 1.89 Å (4 O), In at 2.12 Å (5 O), Zn at 2.16 Å (4 O)", "Bader_charge_e": 0.62}], "atoms_within_3.5_Å_of_the_moving_H_xyz": "H 0.00 0.00 0.00; O -1.06 -0.52 -0.22; O 1.17 -0.02 0.48; Zn 0.41 -1.92 0.50; O -0.62 2.40 -0.86; Zn -1.71 -0.56 -2.00; In -2.11 -0.49 1.61; Zn 1.33 0.94 2.19; Zn 2.77 0.47 -0.54; O -0.55 -1.79 2.17; O -0.26 2.10 2.40; Ga -2.42 2.12 -0.87; Zn 0.02 3.27 0.74; O 0.51 -3.20 -0.91; O -3.02 1.32 0.70; O -0.34 -1.05 -3.29; O 2.66 -0.58 -2.19", "imaginary_wavenumber_cm⁻¹": 1017}, "end": {"hydrogen_is": "a hydroxyl", "hydrogen": [{"nearest_O_Å": 0.987, "next_O_Å": 1.88, "between_those_O_Å": 2.79, "nearest_O's_metals": "Zn at 1.95 Å (4 O), Zn at 2.12 Å (4 O), In at 2.23 Å (5 O)", "Bader_charge_e": 0.61}]}, "end_over_the_start_eV": {"r²SCAN": 0.35, "HSE06": 0.4, "DD-PBE0": 0.4, "HISS": 0.42, "HSE06, relaxed": 0.39}, "barrier_eV": {"r²SCAN": 0.62, "HSE06": 0.69, "DD-PBE0": 0.7, "HISS": 0.75, "HSE06, relaxed": 0.69}, "barrier's_range_across_methods": {"eV": 0.13, "percent_of_their_mean": 19}, "zero-point_change_eV": -0.13, "rates": {"100 °C": {"prefactor_THz": 830.0, "log10_of_the_rate_per_second": {"r²SCAN": 6.5, "HSE06": 5.6, "DD-PBE0": 5.4, "HISS": 4.8, "HSE06, relaxed": 5.7}, "range_in_decades": 1.7, "H's_rate_over_D's": 5.0}, "250 °C": {"prefactor_THz": 220.0, "log10_of_the_rate_per_second": {"r²SCAN": 8.3, "HSE06": 7.7, "DD-PBE0": 7.6, "HISS": 7.1, "HSE06, relaxed": 7.7}, "range_in_decades": 1.2, "H's_rate_over_D's": 3.1}, "400 °C": {"prefactor_THz": 110.0, "log10_of_the_rate_per_second": {"r²SCAN": 9.4, "HSE06": 8.9, "DD-PBE0": 8.8, "HISS": 8.4, "HSE06, relaxed": 8.9}, "range_in_decades": 1.0, "H's_rate_over_D's": 2.4}}}, {"hop": "the proton moves to another O", "saddles_on_the_way": 2, "H_moves_Å": [2.79], "film's_change": {"furthest_move": "O by 0.58 Å", "move_over_0.5_Å": "1 O"}, "saddle": {"its_unstable_mode_moves_most": "H", "hydrogen": [{"nearest_O_Å": 1.222, "next_O_Å": 1.22, "between_those_O_Å": 2.41, "nearest_O's_metals": "Zn at 2.03 Å (4 O), Zn at 2.03 Å (4 O), Zn at 2.06 Å (4 O)", "Bader_charge_e": 0.6}], "atoms_within_3.5_Å_of_the_moving_H_xyz": "H 0.00 0.00 0.00; O 0.63 0.64 -0.83; O -0.90 -0.61 0.56; Zn -0.61 -0.77 -1.67; Zn 0.77 1.96 0.72; Zn -0.18 -0.25 2.46; O 1.48 0.68 2.11; In -2.74 0.44 0.08; Zn 2.81 -0.35 0.83; Zn -0.89 -2.66 1.00; O 2.05 -2.11 0.62; O -2.44 -0.29 -1.84; Zn 2.18 1.32 -1.95; O -0.83 3.08 0.86; O 0.14 -2.18 2.63; O -0.07 -2.32 -2.58", "imaginary_wavenumber_cm⁻¹": 911}, "end": {"hydrogen_is": "a hydroxyl", "hydrogen": [{"nearest_O_Å": 0.991, "next_O_Å": 1.74, "between_those_O_Å": 2.68, "nearest_O's_metals": "Zn at 2.11 Å (4 O), Zn at 2.11 Å (4 O), In at 2.19 Å (5 O)", "Bader_charge_e": 0.59}]}, "end_over_the_start_eV": {"r²SCAN": 0.96, "HSE06": 1.0, "DD-PBE0": 1.0, "HISS": 1.02, "HSE06, relaxed": 1.0}, "barrier_eV": {"r²SCAN": 1.16, "HSE06": 1.2, "DD-PBE0": 1.21, "HISS": 1.29, "HSE06, relaxed": 1.2}, "barrier's_range_across_methods": {"eV": 0.13, "percent_of_their_mean": 10}, "zero-point_change_eV": -0.15, "rates": {"100 °C": {"prefactor_THz": 2500.0, "log10_of_the_rate_per_second": {"r²SCAN": -0.3, "HSE06": -0.8, "DD-PBE0": -1.0, "HISS": -2.0, "HSE06, relaxed": -0.8}, "range_in_decades": 1.7, "H's_rate_over_D's": 4.2}, "250 °C": {"prefactor_THz": 730.0, "log10_of_the_rate_per_second": {"r²SCAN": 3.6, "HSE06": 3.3, "DD-PBE0": 3.2, "HISS": 2.4, "HSE06, relaxed": 3.3}, "range_in_decades": 1.2, "H's_rate_over_D's": 2.9}, "400 °C": {"prefactor_THz": 390.0, "log10_of_the_rate_per_second": {"r²SCAN": 5.9, "HSE06": 5.6, "DD-PBE0": 5.5, "HISS": 4.9, "HSE06, relaxed": 5.6}, "range_in_decades": 1.0, "H's_rate_over_D's": 2.3}}}, {"hop": "the proton moves to another O", "saddles_on_the_way": 1, "H_moves_Å": [2.96], "film's_change": {"furthest_move": "Zn by 1.11 Å", "move_over_0.5_Å": "1 Zn", "bonds_broken": "1 Zn–O", "bonds_made": "1 Zn–O"}, "saddle": {"its_unstable_mode_moves_most": "H", "hydrogen": [{"nearest_O_Å": 1.169, "next_O_Å": 1.37, "between_those_O_Å": 2.53, "nearest_O's_metals": "Ga at 1.90 Å (4 O), Zn at 2.07 Å (4 O), Zn at 2.11 Å (4 O)", "Bader_charge_e": 0.62}], "atoms_within_3.5_Å_of_the_moving_H_xyz": "H 0.00 0.00 0.00; O -0.62 0.42 0.90; O 0.74 -0.20 -1.14; Zn -0.32 2.18 -0.15; Zn 2.55 0.55 -0.58; Ga -2.48 0.08 1.09; Zn 1.09 -2.08 -1.41; O -1.16 1.67 -1.90; O 1.59 2.29 -0.19; Zn -2.32 0.08 -1.75; Zn -0.06 1.14 2.81; Zn 0.37 0.80 -2.90; O -3.02 -0.99 -0.28; Zn -2.02 -2.69 0.00; O -0.55 -3.12 -1.20; Zn 2.65 -1.63 1.58", "imaginary_wavenumber_cm⁻¹": 961}, "end": {"hydrogen_is": "a hydroxyl", "hydrogen": [{"nearest_O_Å": 0.973, "next_O_Å": 2.25, "between_those_O_Å": 3.21, "nearest_O's_metals": "Zn at 1.98 Å (4 O), Zn at 2.07 Å (4 O), Zn at 2.12 Å (5 O)", "Bader_charge_e": 0.58}]}, "end_over_the_start_eV": {"r²SCAN": 0.51, "HSE06": 0.54, "DD-PBE0": 0.55, "HISS": 0.6, "HSE06, relaxed": 0.53}, "barrier_eV": {"r²SCAN": 1.25, "HSE06": 1.34, "DD-PBE0": 1.37, "HISS": 1.53, "HSE06, relaxed": 1.34}, "barrier's_range_across_methods": {"eV": 0.28, "percent_of_their_mean": 20}, "zero-point_change_eV": -0.17, "rates": {"100 °C": {"prefactor_THz": 7400.0, "log10_of_the_rate_per_second": {"r²SCAN": -1.0, "HSE06": -2.2, "DD-PBE0": -2.6, "HISS": -4.8, "HSE06, relaxed": -2.3}, "range_in_decades": 3.8, "H's_rate_over_D's": 5.1}, "250 °C": {"prefactor_THz": 1600.0, "log10_of_the_rate_per_second": {"r²SCAN": 3.2, "HSE06": 2.3, "DD-PBE0": 2.0, "HISS": 0.5, "HSE06, relaxed": 2.3}, "range_in_decades": 2.7, "H's_rate_over_D's": 3.0}, "400 °C": {"prefactor_THz": 760.0, "log10_of_the_rate_per_second": {"r²SCAN": 5.5, "HSE06": 4.8, "DD-PBE0": 4.6, "HISS": 3.4, "HSE06, relaxed": 4.8}, "range_in_decades": 2.1, "H's_rate_over_D's": 2.4}}}]}, {"charge": "−1", "start": {"hydrogen_is": "H on metal", "hydrogen": [{"nearest_O_Å": 2.589, "its_metals": "Zn at 1.67 Å (3 O), Zn at 1.74 Å (4 O)", "Bader_charge_e": -0.43}]}, "search": "22 relaxations at neighbouring places, 15 NEBs and 20 saddles", "ionising": "It can give electrons to the conduction band, as it becomes a hydroxyl. In r²SCAN the lowest such way found has its top 1.11 eV over the start. That is only an upper bound, and has no rate, since the band lies well over its true edge at this k-point.", "hops": [{"hop": "H moves among the metals", "saddles_on_the_way": 1, "H_moves_Å": [2.62], "film's_change": {"furthest_move": "O by 1.36 Å", "move_over_0.5_Å": "3 O", "bonds_broken": "1 Zn–O", "bonds_made": "2 Zn–O"}, "saddle": {"its_unstable_mode_moves_most": "H", "hydrogen": [{"nearest_O_Å": 2.289, "its_metals": "Zn at 1.63 Å (4 O), Ga at 2.04 Å (4 O)", "Bader_charge_e": -0.45}], "atoms_within_3.5_Å_of_the_moving_H_xyz": "H 0.00 0.00 0.00; Zn -0.83 -1.39 -0.18; Ga -1.43 1.19 0.83; O 0.18 2.04 1.01; O -2.40 0.28 -0.47; Zn 1.10 2.18 -0.62; O 0.59 -2.05 -1.50; Zn -1.37 1.05 -1.96; Zn 2.17 -0.92 -1.71; O -1.09 -2.31 1.51; O 2.20 0.99 -1.81; O -1.97 0.41 2.48; O 2.16 -1.02 2.27; Zn 0.97 -2.51 1.98; O -0.07 2.48 -2.26", "imaginary_wavenumber_cm⁻¹": 142}, "end": {"hydrogen_is": "H on metal", "hydrogen": [{"nearest_O_Å": 2.434, "its_metals": "Zn at 1.67 Å (4 O), Zn at 1.80 Å (4 O)", "Bader_charge_e": -0.43}]}, "end_over_the_start_eV": {"r²SCAN": 0.22, "HSE06": 0.25, "DD-PBE0": 0.26, "HISS": 0.33, "HSE06, relaxed": 0.24}, "barrier_eV": {"r²SCAN": 0.62, "HSE06": 0.66, "DD-PBE0": 0.68, "HISS": 0.81, "HSE06, relaxed": 0.66}, "barrier's_range_across_methods": {"eV": 0.19, "percent_of_their_mean": 28}, "zero-point_change_eV": -0.07, "rates": {"100 °C": {"prefactor_THz": 21.0, "log10_of_the_rate_per_second": {"r²SCAN": 4.9, "HSE06": 4.4, "DD-PBE0": 4.1, "HISS": 2.3, "HSE06, relaxed": 4.3}, "range_in_decades": 2.6, "H's_rate_over_D's": 1.2}, "250 °C": {"prefactor_THz": 15.0, "log10_of_the_rate_per_second": {"r²SCAN": 7.2, "HSE06": 6.8, "DD-PBE0": 6.6, "HISS": 5.3, "HSE06, relaxed": 6.8}, "range_in_decades": 1.8, "H's_rate_over_D's": 1.2}, "400 °C": {"prefactor_THz": 13.0, "log10_of_the_rate_per_second": {"r²SCAN": 8.5, "HSE06": 8.2, "DD-PBE0": 8.0, "HISS": 7.0, "HSE06, relaxed": 8.2}, "range_in_decades": 1.4, "H's_rate_over_D's": 1.1}}}, {"hop": "H moves among the metals", "saddles_on_the_way": 1, "H_moves_Å": [2.14], "film's_change": {"furthest_move": "O by 1.42 Å", "move_over_0.5_Å": "3 O", "bonds_broken": "2 Zn–O", "bonds_made": "1 In–O and 2 Zn–O"}, "saddle": {"its_unstable_mode_moves_most": "O", "hydrogen": [{"nearest_O_Å": 2.34, "its_metals": "Zn at 1.79 Å (4 O), Zn at 1.84 Å (4 O), Zn at 2.08 Å (4 O)", "Bader_charge_e": -0.43}], "moving_O's_metals": "Zn at 1.95 Å (4 O), Zn at 1.97 Å (4 O), Zn at 1.99 Å (4 O), Zn at 2.17 Å (4 O)", "atoms_within_3.5_Å_of_the_moving_O_xyz": "O 0.00 0.00 0.00; Zn 1.05 0.26 -1.62; Zn -0.25 1.03 1.66; Zn -1.08 -1.59 0.52; Zn -1.75 0.51 -1.18; H -2.26 -0.26 0.69; In 2.03 -1.10 1.31; O 0.55 -2.61 1.08; O 2.60 -0.92 -0.83; O 1.10 2.15 -1.67; O -0.67 0.03 -2.91; O 0.34 2.80 1.21; O 1.26 0.16 2.79; O -1.27 -2.52 -1.36; Zn -0.18 3.26 -0.68; O -1.47 0.31 2.99; O -1.87 2.43 -1.43", "imaginary_wavenumber_cm⁻¹": 94}, "end": {"hydrogen_is": "H on metal", "hydrogen": [{"nearest_O_Å": 2.388, "its_metals": "Zn at 1.70 Å (3 O), Zn at 1.76 Å (4 O)", "Bader_charge_e": -0.42}]}, "end_over_the_start_eV": {"r²SCAN": 0.4, "HSE06": 0.41, "DD-PBE0": 0.41, "HISS": 0.44, "HSE06, relaxed": 0.41}, "barrier_eV": {"r²SCAN": 0.65, "HSE06": 0.68, "DD-PBE0": 0.7, "HISS": 0.8, "HSE06, relaxed": 0.68}, "barrier's_range_across_methods": {"eV": 0.15, "percent_of_their_mean": 21}, "zero-point_change_eV": -0.04, "rates": {"100 °C": {"prefactor_THz": 5.0, "log10_of_the_rate_per_second": {"HSE06": 3.5, "DD-PBE0": 3.3, "HISS": 1.9, "HSE06, relaxed": 3.5}, "range_in_decades": 1.7, "H's_rate_over_D's": 1.2}, "250 °C": {"prefactor_THz": 4.1, "log10_of_the_rate_per_second": {"HSE06": 6.0, "DD-PBE0": 5.9, "HISS": 4.9, "HSE06, relaxed": 6.1}, "range_in_decades": 1.2, "H's_rate_over_D's": 1.1}, "400 °C": {"prefactor_THz": 3.8, "log10_of_the_rate_per_second": {"HSE06": 7.5, "DD-PBE0": 7.3, "HISS": 6.6, "HSE06, relaxed": 7.5}, "range_in_decades": 0.9, "H's_rate_over_D's": 1.1}}, "notes": ["At the saddle, in r²SCAN, the highest filled level lies over the conduction edge or within 0.3 eV of it, so in a larger cell the band may take its electrons."]}]}], "note_on_the_runs": "A run of rough relaxations has up to four, with the time of all and the steps of the longest.", "run_times": ["rough r²SCAN relaxations of a search, in our DFT code, 11 runs (157 atoms): 128 to 577 s each on 8 vCPUs (AMD EPYC).", "rough r²SCAN bands, with their saddles and descents, in our DFT code, 45 runs (157 atoms): 164 to 2,016 s each on 8 vCPUs (AMD EPYC, Intel Xeon).", "r²SCAN saddle search and single point, in our DFT code, 6 runs (157 atoms): 252 to 566 s each on 8 vCPUs (AMD EPYC).", "single points in HSE06, DD-PBE0, HISS, with the search for lower states, in our DFT code, 10 runs (157 atoms): 34 to 49 s each on one H200.", "HSE06 saddle search and single point, in our DFT code, 5 runs (157 atoms): 25 to 32 s each on one H200.", "r²SCAN relaxation and single point, in our DFT code, 5 runs (157 atoms): 209 to 237 s each on 8 vCPUs (AMD EPYC).", "HSE06 relaxation and single point, in our DFT code, 5 runs (157 atoms): 19 to 29 s each on one H200.", "the whole cell's rough r²SCAN force constants, by finite differences, in our DFT code, 7 runs (157 atoms): 144 to 179 s each on one H200."]}